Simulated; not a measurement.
{"formula": "BaAg2S2", "space_group": "I4/mmm", "property": "orbital make-up of the electronic states", "method": {"name": "r²SCAN, with Löwdin's projections of the states", "program": "our DFT code", "known_error": "In our tests on 61 crystals, our DFT code and VASP agreed within 0.05 eV on a centre and 1 point on a share nine times in ten, but another choice of orbitals often changes a share by 10 to 60% of itself, and typically moves a centre by 0.1 eV, or by 0.3 for an early metal's d and 0.7 for a metal's p."}, "notes": ["Our DFT code projects the states on free atoms' orbitals, made orthogonal by Löwdin's method, and our own script averages over energy, so counts and shares are approximate.", "A shell's centre is the mean energy of the middle 80% of its filled states, over all its element's atoms, and its marks are the means around their 10% and 90% points. Its count includes its share of the bonds, so a formally empty shell has one too.", "Energies are from the valence-band top, and states are counted down to −12 eV, or −17 for Ba 5p and S 3p. A shell may have gaps between its marks, so its centre is a mean and needn't be a level. Weight in a distant band can pull a mark far out, and the centre too.", "The shares of the highest filled and the lowest empty state are means over any states that are degenerate with them. Those within 0.3 eV can differ, since a flatter band nearby can outweigh that state.", "The empty d shell of Ba is projected on for the shares, and not for the counts.", "The d shell of Ba is wide enough to take in part of the neighbours' states, so its weight in the filled states can be too high.", "These states are calculated without spin–orbit coupling, which would split Ba 5p.", "The remaining notes are on the crystal's structure and ground state.", "r²SCAN puts Cu's and Ag's filled d levels too high, so such a compound's gap is typically 0.6 to 1.1 eV too narrow, and can close."], "caution": "Some of these results are doubtful; see the notes after them.", "values": {"filled_shells": {"Ag 4d": {"electrons_per_atom": 9.9, "centre_eV": -3.48, "lower_mark_eV": -4.7, "upper_mark_eV": -1.6}, "Ba 5p": {"electrons_per_atom": 6.0, "centre_eV": -12.96, "lower_mark_eV": -13.6, "upper_mark_eV": -12.0}, "S 3p": {"electrons_per_atom": 5.2, "centre_eV": -2.35, "lower_mark_eV": -4.6, "upper_mark_eV": -0.4}}, "shares_within_0.3_eV_of_the_valence_band_top_percent": {"S 3p": 72, "Ag 4d": 22, "Ba 5d": 3, "the rest": 3}, "shares_within_0.3_eV_of_the_conduction_band_bottom_percent": {"S 3p": 21, "Ba 5d": 4, "Ag 4d": 1, "the rest": 74}, "shares_of_the_highest_filled_state_percent": {"S 3p": 75, "Ag 4d": 22, "Ba 5d": 1, "the rest": 2}, "shares_of_the_lowest_empty_state_percent": {"S 3p": 16, "Ba 5d": 1, "the rest": 83}}, "structure": {"cell": {"a": 4.075, "c": 13.706}, "sites": [["Ag", "4d", 0, 0.5, 0.25], ["Ba", "2a", 0, 0, 0], ["S", "4e", 0, 0, 0.3774]], "relaxed_in": "r²SCAN", "starting_structure": "a calculated one from the Open Quantum Materials Database"}, "ground_state": {"method": "r²SCAN", "program": "our DFT code", "energy_above_hull_meV_per_atom": 44, "magnetic_order": "none"}, "notes_on_the_results": {"notes": ["The highest energy at which Ba 5p holds most of the states is −12.58 eV, with no empty range between that and the next filled states.", "The rest of the states lies in shells that aren't named, such as most elements' outer s, or in no orbital, as between the atoms. At the conduction-band bottom it is so large that the named shells are a poor description. Most metals' empty p shells aren't projected on, so their neighbours' counts and shares take in part of that weight.", "The remaining notes are on the crystal's structure and ground state.", "The crystal lies 44 meV per atom above another structure of this formula, one from our own calculations in space group R-3.", "Another structure of this formula, a measured one (COD 1509711) in space group P-3m1, lies 18 meV per atom below the crystal."]}, "run_times": {"this_property": ["Our DFT code, r²SCAN single point with density of states, 2 runs (5 atoms, 7×7×7 k-mesh, 14×14×14 k-mesh for the density of states): 26 to 28 s each on 4 vCPUs (AMD EPYC).", "Of these, the runs added for the analysis of the shells (methods run: r²SCAN) used 1.7 vCPU-minutes.", "Of these, the runs added for the analysis of the band edges (methods run: r²SCAN) used 1.9 vCPU-minutes.", "A calculation may also rest on runs that weren't added for it."]}}